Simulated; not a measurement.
{"formula": "VGe2", "space_group": "I4/mcm", "property": "plasma frequency and Fermi velocity", "method": {"name": "r²SCAN", "program": "The DFT code and BoltzTraP2 26.3.1", "known_error": "In our tests on 28 metals, its plasma frequencies missed the measured ones by 13% in the median and were mostly too high, most of all in the magnets Fe and FeSn, at 1.7 and 2.6 times the measured."}, "notes": ["BoltzTraP2 interpolated the bands from 684 irreducible k-points. The sums over the Fermi surface are at 300 K, without spin–orbit coupling. The plasma frequency is Drude's, unscreened. All electrons are taken to have one mean free path λ, which isn't calculated. Correlations that make electrons heavier are left out.", "These are the figures of the magnetic order that is given, and can change much with that order."], "caution": "The crystal's structure or ground state is in some doubt; see the notes after the results.", "values": {"plasma_frequency_eV": 3.53, "rms_fermi_velocity_1e5_m_per_s": 3.8, "resistivity_times_mean_free_path_1e-16_ohm_m2": 18.3, "lowest_plasma_frequency_eV": 3.39, "highest_plasma_frequency_eV": 3.59, "resistivity_times_mean_free_path_along_best_axis_1e-16_ohm_m2": 18.2, "resistivity_times_mean_free_path_along_worst_axis_1e-16_ohm_m2": 18.3}, "structure": {"cell": {"a": 6.149, "c": 5.068}, "sites": [["V", "4a", 0, 0, 0.25], ["Ge", "8h", 0.1573, 0.6573, 0]], "relaxed_in": "r²SCAN", "starting_structure": "a calculated one from the Alexandria database"}, "ground_state": {"method": "r²SCAN", "program": "dft", "energy_above_hull_meV_per_atom": 157, "magnetic_order": "antiferromagnetic"}, "notes_on_the_results": {"notes": ["The plasma frequency is 3.59 eV in the ab plane and 3.39 along c, with a root mean square of 3.53. On their own k-mesh, these sums have 0.53 states per eV and atom at the Fermi level.", "The resistivity times λ is 18.2 × 10⁻¹⁶ Ω m² in the ab plane and 18.3 along c, with a harmonic mean of 18.3.", "The remaining notes are on the crystal's structure and ground state.", "Another structure of this formula, one from the Materials Project in space group P6_222, lies 62 meV per atom below the crystal.", "Only some starts reach its moments, and DFT often gives such a metal moments that the real one lacks, so this one's may not be real."]}, "run_times": {"this_property": ["r²SCAN single point with band energies, 7 runs (12 atoms, 448 k-points, spin-polarised): from 10 s (bands at 54 k-points) to 41 s (bands at 684 k-points) on 16 vCPUs, summing to 2.8 min.", "BoltzTraP2, band interpolation and Boltzmann transport, 4 runs (12 atoms, 14 bands): from 5 s (54 irreducible k-points) to 11 s (684 irreducible k-points) on 4 vCPUs (Intel Xeon), summing to 31 s.", "Together these used 47 vCPU-minutes."]}}